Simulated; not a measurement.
{"formula": "Na5Al(PO4)2F2", "space_group": "P-3", "property": "orbital make-up of the electronic states", "method": {"name": "r²SCAN, with Löwdin's projections of the states", "program": "our DFT code", "known_error": "In our tests on 61 crystals, our DFT code and VASP agreed within 0.05 eV on a centre and 1 point on a share nine times in ten, but another choice of orbitals often changes a share by 10 to 60% of itself, and typically moves a centre by 0.1 eV, or by 0.3 for an early metal's d and 0.7 for a metal's p."}, "notes": ["Our DFT code projects the states on free atoms' orbitals, made orthogonal by Löwdin's method, and our own script averages over energy, so counts and shares are approximate.", "A shell's centre is the mean energy of the middle 80% of its filled states, over all its element's atoms, and its marks are the means around their 10% and 90% points. Its count includes its share of the bonds, so a formally empty shell has one too.", "What a shell has below the lowest energy that is counted, as in the 2s bands of N, O and F, is left out, so its count can be short.", "Energies are from the valence-band top, and states are counted down to −12 eV. A shell may have gaps between its marks, so its centre is a mean and needn't be a level. Weight in a distant band can pull a mark far out, and the centre too.", "The shares of the highest filled and the lowest empty state are means over any states that are degenerate with them. Those within 0.3 eV can differ, since a flatter band nearby can outweigh that state.", "The remaining notes are on the crystal's structure and ground state.", "The gap in r²SCAN is typically 20 to 30% too narrow, by our tests."], "caution": "Some of these results are doubtful; see the notes after them.", "values": {"filled_shells": {"Al 3p": {"electrons_per_atom": 0.7, "centre_eV": -5.48, "lower_mark_eV": -7.8, "upper_mark_eV": -2.7}, "P 3p": {"electrons_per_atom": 1.1, "centre_eV": -4.75, "lower_mark_eV": -6.3, "upper_mark_eV": -2.6}, "O 2p": {"electrons_per_atom": 5.1, "centre_eV": -2.45, "lower_mark_eV": -6.0, "upper_mark_eV": -0.3}, "F 2p": {"electrons_per_atom": 5.7, "centre_eV": -3.63, "lower_mark_eV": -4.9, "upper_mark_eV": -2.3}}, "shares_within_0.3_eV_of_the_valence_band_top_percent": {"O 2p": 98, "the rest": 1}, "shares_within_0.3_eV_of_the_conduction_band_bottom_percent": {"O 2p": 2, "the rest": 98}, "shares_of_the_highest_filled_state_percent": {"O 2p": 99, "the rest": 1}, "shares_of_the_lowest_empty_state_percent": {"the rest": 100}}, "structure": {"cell": {"a": 10.439, "c": 6.58}, "sites": [["Na", "1a", 0, 0, 0], ["Na", "1b", 0, 0, 0.5], ["Na", "2d", "1/3", "2/3", 0.0862], ["Na", "2d", "1/3", "2/3", 0.5249], ["Na", "3e", 0.5, 0, 0], ["Na", "6g", 0.1452, 0.3152, 0.2666], ["Al", "3f", 0.5, 0, 0.5], ["P", "6g", 0.1843, 0.3705, 0.75], ["O", "6g", 0.0787, 0.6498, 0.7018], ["O", "6g", 0.0975, 0.201, 0.7436], ["O", "6g", 0.1277, 0.4316, 0.5782], ["O", "6g", 0.1746, 0.4316, 0.9562], ["F", "6g", 0.1376, 0.6176, 0.3105]], "relaxed_in": "r²SCAN", "starting_structure": "a calculated one from the Materials Project"}, "ground_state": {"method": "r²SCAN", "program": "our DFT code", "energy_above_hull_meV_per_atom": 0, "magnetic_order": "none"}, "notes_on_the_results": {"notes": ["The rest of the states lies in shells that aren't named, such as most elements' outer s, or in no orbital, as between the atoms. At the conduction-band bottom it is so large that the named shells are a poor description. Most metals' empty p shells aren't projected on, so their neighbours' counts and shares take in part of that weight."]}, "run_times": {"this_property": ["Our DFT code, r²SCAN single point with density of states (54 atoms, 36 k-points, 324-point k-mesh for the density of states): 87 s on 16 vCPUs (AMD EPYC)."]}}